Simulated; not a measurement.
{"material": "amorphous SiO₂/largely crystalline HfO₂ with an oxide layer of 75% P and 25% Al", "family": "dipole layers between amorphous silica and largely crystalline hafnia", "design": {"dopant": "P", "codopant": "Al", "share": 25}, "added_cations_1e14_per_cm2": {"Al": 1.81, "P": 5.44}, "method": "Learned potentials made this structure. NEP89 quenched the two films, and PET-MAD relaxed them, and then, with every mass set to 25 u, melted the middle of the stack at 5000 K, held it at 3200 K for 4.5 ps, cooled it to 1400 K in 9 ps and then to 100 K, and relaxed it. r²SCAN at 500 eV (PAW, Γ point, dipole correction) then relaxed it for up to 12 steps, towards 0.12 eV/Å. Atoms tagged 0 stayed where the potentials put them, and those tagged 2 moved as one body. The undoped stacks' and crystalline oxides' values were calculated beforehand in the DFT code, with the same PAW files. A threshold shift is the vacuum step of a blank, which is the same stack with a layer of HfO₂, less this stack's. In trials with P alone, no chain of bonds joined the silica to the hafnia in 3 of 16 cells. The shift of such a cell is that of two separate faces with the oxide between them, and not of a bonded gate stack.", "check_against_measurements": "This method missed its check: for six elements, differences between mean shifts were 0.32 V off, where 0.25 was allowed and predicting no change gives 0.44. That supports a large change's direction, and not its size. The other quantities are unchecked. Measured with Al alone, in other stacks: +40 mV for each 10¹⁴/cm² (Suarez-Segovia et al., IEEE Electron Device Letters), and +0.12 V for 0.56 nm of its oxide (Zheng et al., IEEE Transactions on Electron Devices, 2022). No measured shift was compared for P.", "limits": "There is no silicon channel, gate metal or fixed charge, and the layer was put at the interface by hand. The potentials have no explicit long-range electrostatics. PET-MAD's energies favour large dipoles more than r²SCAN's do, so it probably exaggerates differences between layers. The slab's free faces can set its gap. The melt's height is fixed by an assumed volume for each oxide, which the added thickness mostly repeats.", "note": "This is one small glass. Its step scatters from glass to glass by 0.6 to 1.2 V, depending on the layer, so only the mean of many is a prediction. A state's shares are as the DFT code divides it among the atoms, and another division would give other shares.", "zero_of_the_shifts": "The blank only adds HfO₂ to HfO₂, which should shift nothing, yet its vacuum step lies 0.26 ± 0.05 V from that of the stack with no layer, for an unknown cause. So the zero of these shifts is unsure by about that much, and those from the blank were mostly more negative than the measured ones.", "threshold_shift_of_all_cells_V": {"mean": -0.291, "standard_error": 0.093, "cells": 126, "mean_from_the_stack_with_no_layer": -0.027}, "r2SCAN": {"vacuum_step_hafnia_less_silica_eV": -0.194, "slab_gap_eV": 3.903, "highest_filled_state_shares": {"Si": 0.0, "O": 0.95, "Hf": 0.01, "P": 0.04, "Al": 0.0}, "lowest_empty_state_shares": {"Si": 0.3, "O": 0.59, "Hf": 0.09, "P": 0.02, "Al": 0.0}, "threshold_shift_V": -0.768, "largest_force_left_eV_per_angstrom": 0.114, "dopants": {"Al": {"effective_coordination_number": 3.93, "oxygen_bond_angstrom": 1.753, "share_of_its_oxygens_on_Si": 0.25, "share_of_its_oxygens_on_Hf": 0.5}, "P": {"effective_coordination_number": 3.91, "oxygen_bond_angstrom": 1.538, "share_of_its_oxygens_on_Si": 0.17, "share_of_its_oxygens_on_Hf": 0.65}}, "Si_O_Si_bridges": 43, "oxygens_on_one_Si": 10, "O_O_bonds": 0}, "structure_from_the_learned_potentials": {"cell_angstrom": [10.5, 10.5, 30.0], "elements": "Si O Si O O Si Si O Si O O O O Si O Si O O O O Si O Si O O Si Si Si O O O O Si O O Si O O O Si O O O Si O Si O O O O O O O Si Si O O O O O O O Si Si Si O Si O O Si O O Hf Hf Hf Hf Hf O O O Hf Hf O Hf Hf O O O O O O Hf O O O O O O Hf Hf O Hf O O O O O O Hf O O O Hf O Hf O Hf Hf O O O O O Hf O Hf O O O O O Hf Hf O Hf Hf O O O O O O O O O O O O O O O O P O Al P O P O Al O O P O O O O P O P", "tags": "11110010100100000000010111100001010100101010001010110011000111111111001122212222211122112112121211111212111212122212112122121212122112212111212211111111111111111111111111", "positions_angstrom": [[7.038, 4.796, 9.093], [5.161, 1.541, 11.766], [0.67, 1.55, 11.454], [4.799, 8.719, 12.006], [0.617, 8.298, 5.787], [5.634, 7.336, 8.468], [4.11, 5.025, 10.421], [6.863, 6.361, 8.918], [0.185, 7.398, 11.309], [8.092, 10.269, 7.864], [0.619, 5.64, 5.923], [5.027, 8.213, 9.625], [3.835, 1.949, 5.297], [0.667, 4.243, 6.753], [4.625, 6.351, 7.642], [8.202, 0.136, 6.269], [4.425, 3.103, 7.539], [7.179, 9.641, 5.457], [0.771, 4.534, 8.352], [8.822, 2.155, 8.498], [4.677, 1.736, 8.377], [5.559, 4.518, 9.802], [8.435, 2.931, 7.131], [2.608, 8.953, 10.154], [5.367, 7.577, 14.066], [10.453, 6.696, 16.715], [3.741, 2.245, 11.269], [1.352, 7.004, 6.383], [7.817, 1.752, 6.146], [5.42, 7.312, 5.296], [9.778, 3.491, 6.431], [0.118, 8.686, 10.331], [3.579, 0.453, 5.94], [7.387, 2.944, 11.324], [2.006, 3.444, 6.321], [3.902, 8.102, 10.73], [9.753, 10.49, 5.789], [1.272, 7.04, 8.017], [2.959, 5.17, 9.284], [5.799, 8.831, 5.862], [2.254, 1.848, 11.871], [2.869, 7.014, 5.835], [10.194, 2.893, 11.19], [7.788, 0.97, 8.912], [6.238, 1.427, 8.701], [0.658, 9.84, 6.285], [8.438, 4.641, 9.916], [2.009, 0.063, 5.73], [0.77, 6.155, 10.467], [0.725, 9.852, 7.894], [7.642, 0.564, 10.503], [6.629, 6.762, 12.063], [3.978, 0.544, 7.518], [3.627, 3.347, 6.143], [8.169, 6.31, 12.681], [0.886, 0.654, 10.09], [5.976, 8.555, 7.455], [4.214, 4.76, 5.544], [7.401, 4.099, 7.654], [0.928, 7.553, 17.692], [9.183, 7.275, 11.856], [3.756, 1.864, 9.698], [8.789, 3.745, 11.228], [1.476, 5.771, 9.066], [6.808, 1.484, 11.665], [3.785, 3.864, 11.494], [1.141, 9.662, 9.516], [8.711, 4.808, 12.465], [4.566, 9.791, 5.379], [4.319, 6.324, 6.039], [10.34, 0.695, 12.547], [3.758, 7.75, 17.108], [6.856, 4.405, 23.172], [9.444, 2.652, 24.271], [4.193, 9.654, 24.264], [9.152, 3.864, 18.133], [9.446, 9.651, 24.268], [8.297, 0.905, 24.696], [5.447, 6.153, 22.688], [2.726, 6.154, 22.884], [1.61, 4.405, 23.175], [5.712, 6.07, 20.555], [3.541, 2.952, 19.488], [8.592, 1.993, 20.692], [9.443, 6.15, 24.27], [5.487, 4.407, 24.647], [0.659, 6.802, 15.129], [6.501, 0.806, 16.64], [0.237, 7.907, 24.637], [4.243, 7.426, 20.141], [6.771, 4.334, 21.103], [1.61, 7.905, 23.167], [6.075, 9.645, 19.225], [8.296, 4.405, 24.699], [10.394, 8.967, 14.14], [0.236, 4.4, 24.645], [10.323, 5.13, 17.072], [9.582, 7.884, 20.114], [2.681, 7.639, 18.738], [4.218, 8.541, 15.458], [1.5, 0.731, 20.956], [6.859, 7.9, 23.169], [7.156, 9.008, 12.936], [2.723, 2.657, 22.887], [4.354, 0.918, 20.689], [1.159, 7.437, 12.663], [8.518, 0.022, 15.372], [0.198, 2.647, 22.689], [2.836, 1.067, 19.314], [7.977, 6.151, 22.877], [6.661, 7.952, 21.087], [5.444, 2.663, 22.688], [6.86, 0.905, 23.169], [2.723, 9.655, 22.876], [0.323, 9.626, 20.508], [5.486, 0.906, 24.636], [5.388, 2.782, 20.56], [4.83, 9.399, 20.61], [8.297, 7.897, 24.696], [5.337, 5.161, 18.597], [7.972, 2.656, 22.882], [3.046, 7.908, 24.694], [6.807, 1.235, 21.147], [4.194, 2.656, 24.273], [2.063, 5.785, 19.26], [1.607, 0.904, 23.169], [8.942, 10.461, 20.4], [3.046, 0.903, 24.695], [6.71, 8.903, 15.892], [0.195, 9.656, 22.683], [5.487, 7.905, 24.64], [7.851, 8.782, 19.5], [0.33, 6.098, 20.521], [3.046, 4.408, 24.704], [4.195, 6.155, 24.273], [8.834, 10.247, 13.437], [5.446, 9.65, 22.681], [7.455, 1.075, 13.06], [4.799, 2.476, 15.795], [1.408, 4.426, 21.144], [0.202, 6.15, 22.69], [3.008, 9.524, 19.416], [0.237, 0.9, 24.643], [7.969, 9.652, 22.887], [1.641, 1.974, 17.852], [4.29, 0.929, 17.81], [8.066, 6.65, 14.211], [6.146, 6.487, 16.496], [7.599, 2.728, 19.232], [9.722, 1.999, 17.111], [8.21, 9.773, 17.717], [10.228, 2.326, 19.409], [6.49, 5.758, 17.798], [1.45, 7.918, 20.952], [7.544, 7.268, 15.717], [4.893, 1.176, 16.441], [9.466, 4.937, 19.75], [7.495, 10.139, 16.445], [3.874, 6.513, 11.13], [2.818, 4.427, 20.098], [8.988, 7.356, 16.646], [0.382, 0.015, 18.55], [6.009, 8.036, 12.758], [4.309, 4.641, 20.979], [7.066, 6.784, 18.851], [2.41, 8.471, 14.515], [4.411, 10.466, 15.541], [1.006, 7.953, 14.158], [7.514, 4.716, 17.38], [0.224, 1.501, 18.141]]}, "structure_after_r2SCAN": {"cell_angstrom": [10.5, 10.5, 30.0], "elements": "Si O Si O O Si Si O Si O O O O Si O Si O O O O Si O Si O O Si Si Si O O O O Si O O Si O O O Si O O O Si O Si O O O O O O O Si Si O O O O O O O Si Si Si O Si O O Si O O Hf Hf Hf Hf Hf O O O Hf Hf O Hf Hf O O O O O O Hf O O O O O O Hf Hf O Hf O O O O O O Hf O O O Hf O Hf O Hf Hf O O O O O Hf O Hf O O O O O Hf Hf O Hf Hf O O O O O O O O O O O O O O O O P O Al P O P O Al O O P O O O O P O P", "tags": "11110010100100000000010111100001010100101010001010110011000111111111001122212222211122112112121211111212111212122212112122121212122112212111212211111111111111111111111111", "positions_angstrom": [[7.037, 4.794, 9.098], [5.17, 1.538, 11.763], [0.67, 1.543, 11.461], [4.84, 8.711, 11.99], [0.617, 8.298, 5.787], [5.634, 7.336, 8.468], [4.108, 5.02, 10.426], [6.863, 6.361, 8.918], [0.201, 7.395, 11.324], [8.092, 10.269, 7.864], [0.619, 5.64, 5.923], [4.994, 8.214, 9.601], [3.835, 1.949, 5.297], [0.667, 4.243, 6.753], [4.625, 6.351, 7.642], [8.202, 0.136, 6.269], [4.425, 3.103, 7.539], [7.179, 9.641, 5.457], [0.771, 4.534, 8.352], [8.822, 2.155, 8.498], [4.677, 1.736, 8.377], [5.558, 4.515, 9.802], [8.435, 2.931, 7.131], [2.607, 8.958, 10.177], [5.368, 7.562, 14.054], [10.492, 6.703, 16.708], [3.746, 2.236, 11.274], [1.352, 7.004, 6.383], [7.817, 1.752, 6.146], [5.42, 7.312, 5.296], [9.778, 3.491, 6.431], [0.121, 8.674, 10.33], [3.579, 0.453, 5.94], [7.398, 2.932, 11.33], [2.006, 3.444, 6.321], [3.906, 8.101, 10.742], [9.753, 10.49, 5.789], [1.272, 7.04, 8.017], [2.96, 5.172, 9.286], [5.799, 8.831, 5.862], [2.258, 1.835, 11.863], [2.869, 7.014, 5.835], [10.201, 2.888, 11.189], [7.788, 0.97, 8.912], [6.238, 1.427, 8.701], [0.658, 9.84, 6.285], [8.433, 4.629, 9.919], [2.009, 0.063, 5.73], [0.782, 6.153, 10.474], [0.725, 9.852, 7.894], [7.643, 0.558, 10.497], [6.65, 6.753, 12.057], [3.978, 0.544, 7.518], [3.627, 3.347, 6.143], [8.182, 6.298, 12.693], [0.876, 0.648, 10.094], [5.976, 8.555, 7.455], [4.214, 4.76, 5.544], [7.401, 4.099, 7.654], [0.969, 7.558, 17.675], [9.202, 7.259, 11.87], [3.763, 1.865, 9.698], [8.795, 3.736, 11.234], [1.475, 5.771, 9.069], [6.817, 1.473, 11.672], [3.785, 3.854, 11.489], [1.139, 9.659, 9.525], [8.724, 4.798, 12.467], [4.566, 9.791, 5.379], [4.319, 6.324, 6.039], [10.333, 0.688, 12.544], [3.816, 7.809, 17.168], [6.862, 4.418, 23.205], [9.449, 2.665, 24.303], [4.199, 9.667, 24.296], [9.16, 3.891, 18.141], [9.452, 9.664, 24.301], [8.302, 0.918, 24.729], [5.453, 6.166, 22.72], [2.731, 6.167, 22.916], [1.615, 4.418, 23.207], [5.73, 6.087, 20.578], [3.543, 2.961, 19.528], [8.572, 2.052, 20.716], [9.448, 6.163, 24.303], [5.493, 4.42, 24.68], [0.686, 6.789, 15.111], [6.492, 0.78, 16.686], [0.243, 7.92, 24.669], [4.258, 7.432, 20.173], [6.79, 4.339, 21.124], [1.616, 7.918, 23.2], [6.075, 9.663, 19.261], [8.301, 4.418, 24.731], [10.428, 8.973, 14.146], [0.242, 4.413, 24.677], [10.344, 5.139, 17.066], [9.591, 7.907, 20.142], [2.698, 7.661, 18.778], [4.27, 8.525, 15.496], [1.516, 0.744, 20.997], [6.864, 7.913, 23.201], [7.179, 8.993, 12.946], [2.728, 2.67, 22.919], [4.353, 0.925, 20.7], [1.184, 7.452, 12.665], [8.516, 0.049, 15.394], [0.204, 2.66, 22.721], [2.83, 1.074, 19.335], [7.983, 6.164, 22.909], [6.679, 7.969, 21.116], [5.45, 2.676, 22.72], [6.866, 0.918, 23.201], [2.728, 9.668, 22.908], [0.335, 9.65, 20.559], [5.492, 0.919, 24.668], [5.367, 2.795, 20.61], [4.834, 9.41, 20.645], [8.302, 7.91, 24.729], [5.347, 5.194, 18.607], [7.978, 2.669, 22.915], [3.052, 7.921, 24.726], [6.815, 1.26, 21.169], [4.199, 2.669, 24.306], [2.07, 5.806, 19.291], [1.613, 0.917, 23.202], [8.954, 10.495, 20.424], [3.052, 0.916, 24.727], [6.727, 8.898, 15.889], [0.201, 9.669, 22.716], [5.493, 7.918, 24.672], [7.867, 8.838, 19.566], [0.344, 6.117, 20.556], [3.052, 4.421, 24.736], [4.201, 6.168, 24.305], [8.845, 10.239, 13.475], [5.451, 9.663, 22.713], [7.46, 1.05, 13.062], [4.831, 2.46, 15.79], [1.424, 4.445, 21.173], [0.208, 6.163, 22.722], [3.013, 9.535, 19.45], [0.242, 0.913, 24.675], [7.975, 9.665, 22.919], [1.642, 2.057, 17.902], [4.246, 0.913, 17.79], [8.067, 6.64, 14.219], [6.155, 6.501, 16.497], [7.62, 2.764, 19.229], [9.734, 2.013, 17.144], [8.224, 9.766, 17.734], [10.227, 2.351, 19.452], [6.501, 5.797, 17.818], [1.463, 7.931, 20.97], [7.572, 7.26, 15.737], [4.888, 1.16, 16.441], [9.489, 4.956, 19.755], [7.5, 10.133, 16.47], [3.886, 6.508, 11.131], [2.826, 4.446, 20.12], [9.034, 7.377, 16.619], [0.434, 0.063, 18.591], [6.034, 8.02, 12.765], [4.322, 4.663, 20.995], [7.074, 6.827, 18.858], [2.446, 8.462, 14.535], [4.431, 10.45, 15.529], [1.044, 7.957, 14.17], [7.537, 4.767, 17.396], [0.24, 1.544, 18.184]]}, "run_times": ["melt and quench of 2 cells with the learned potential PET-MAD, 64 runs (170 atoms): 2,314 to 6,516 s each on 4 vCPUs (AMD EPYC, Intel Xeon).", "r²SCAN relaxation, 128 runs (170 atoms): 113 to 1,440 s each on 16 vCPUs (AMD EPYC, Intel Xeon).", "HSE06 single point, 3 runs (170 atoms): 576 to 967 s each on 16 vCPUs (AMD EPYC, Intel Xeon)."]}